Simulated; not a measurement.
{"material": "Imma BaAg₂(011) on Pm-3m Ni₃Ge(100)", "family": "joints between two conductors", "design": {"substrate": "Ni3Ge", "film": "BaAg2", "fit": 1}, "method": "One abrupt interface between two stoichiometric slabs in vacuum, at 0 K, with the film strained to the substrate. Indices are on the axes of each space group's standard setting. Each crystal was relaxed beforehand in r²SCAN+rVV10 in VASP. The learned potential PET-MAD ranked its faces and endings, and with D3 chose the arrangement, and but for magnetic metals and some other magnets set the film's thinning and inner displacements and each slab's far face, which DFT holds as they are. r²SCAN+rVV10 in our DFT code (PAW, 480 eV, dipole correction) relaxed up to 6 Å on each side of the interface, and the same atoms of each slab alone, for up to three pairs of endings. The values are those of the pair with the highest work of separation less the cost of its two cuts, which is the potential's less what the bare slabs gain in DFT.", "check_against_measurements": {"summary": "The works were compared with published values for 30 pairs. The 6 pairs of solid elements, whose values rest on estimated surface energies, were 0.27 J/m² off (root mean square), but the 24 of a metal on a carbide, nitride or boride, mostly measured as liquid drops and then raised by 28% (the median by which the solid metals' calculated surface energies exceed their liquids' measured surface tensions), were 1.3 J/m² too high on average, and their differences hardly beat predicting none (1.15 against 1.26 J/m²). The work functions of 41 faces, nearly all of elements, were 0.31 eV off, and 0.11 eV too low on average. Works between other compounds, and the distance, are unchecked. About a fifth of the library was added after this comparison: most of its magnets, ordered alloys and semimetals, every crystal of over 24 atoms, and those with Pr, Nd or a noble gas.", "properties": {"work of separation": {"bar": "missed, with an error in a change of 1.18 J/m², against a bar of 0.45 and 1.44 for predicting no change", "least_change_taken_as_resolved": "1.45 J/m²"}, "contact potential": {"bar": "missed, with an error in a change of 0.41 eV, against a bar of 0.30 and 0.82 for predicting no change", "least_change_taken_as_resolved": "0.45 eV"}}}, "warnings": ["Nothing tests how far the two crystals would react in time, or whether this interface could be grown. Other faces, endings or oxygen contents can give very different values."], "caution": "Some of these results are doubtful; see the notes after them.", "substrate": {"formula": "Ni3Ge", "space_group": "Pm-3m", "lattice_lengths_A": [3.523, 3.523, 3.523], "face": "(100)", "cells_in_the_ending": 1, "outer_planes_before_relaxing": "Ni₂, NiGe at 1.8 Å", "on_the_relaxed_bare_face": "each element's outermost atom lies at a depth of 0.0 Å for Ni and 1.6 Å for Ge", "bare_work_function_eV": 5.06}, "film": {"formula": "BaAg2", "space_group": "Imma", "lattice_lengths_A": [4.95, 7.989, 8.359], "face": "(011)", "cells_in_the_ending": 1, "outer_planes_before_relaxing": "BaAg, Ag at 1.1 Å, Ag at 2.3 Å", "on_the_relaxed_bare_face": "each element's outermost atom lies at a depth of 0.0 Å for Ba and 0.4 Å for Ag", "note": "The lattice lengths are the unstrained crystal's, and the bare levels the strained film's.", "bare_work_function_eV": 2.3}, "fit": "3 cells of BaAg₂(011) on 7 of Ni₃Ge(100), with [100] along [011], in 86.9 Å² and 148 atoms; the film is strained by +0.7% and +0.5% in the plane and −0.5% along its normal", "values": {"work_of_separation_J_per_m2": 2.43, "shortest_distance_across_A": 2.55, "contact_potential_eV": -2.76}, "standard_errors": {}, "definitions": {"work_of_separation_J_per_m2": "The energy to part the interface into two relaxed slabs, with the film still strained.", "shortest_distance_across_A": "The shortest distance between an atom of the substrate and one of the film.", "contact_potential_eV": "The film's work function less the substrate's, on the bare faces that join."}, "search": ["the learned potential PET-MAD, with D3's dispersion, relaxed 32 placings of 2 pairs of endings, and has a work of separation of 2.48 J/m² for this one", "Ni₃Ge ends, before relaxing and in one cell of its face, in Ni₂, NiGe at 1.8 Å", "BaAg₂ ends, before relaxing and in one cell of its face, in BaAg, Ag at 1.1 Å, Ag at 2.3 Å"], "other_endings": ["in the same DFT with Ni₃Ge ending in NiGe, Ni₂ at 1.8 Å, which ranks 0.79 J/m² behind: contact potential −2.20 eV and work of separation 1.63 J/m², with a bare work function of 4.50 eV for Ni₃Ge and Ag–Ni nearest across (its joined cell's furthest atom, of Ag, moved 1.82 Å; less sure, for a rearranged joined cell)"], "bonding": "shortest distance across 2.55 Å (Ag–Ni, the film's atom first); contacts within 1.17 times their covalent radii and 0.7 Å of both atoms' shortest: Ag–Ni 25.3 per nm² at 2.55–3.12 Å, Ba–Ni 9.2 per nm² at 2.87–3.19 Å", "structure": {"cell_A": [[3.523, 3.523, 0.0], [-14.092, 10.569, 0.0], [0.0, 0.0, 38.4]], "symbols": "Ni Ge Ni Ni Ni Ge Ni Ni Ni Ge Ni Ni Ni Ge Ni Ni Ni Ge Ni Ni Ni Ge Ni Ni Ni Ge Ni Ni Ni Ge Ni Ni Ni Ge Ni Ni Ni Ge Ni Ni Ni Ge Ni Ni Ni Ge Ni Ni Ni Ge Ni Ni Ni Ge Ni Ni Ni Ge Ni Ni Ni Ge Ni Ni Ni Ge Ni Ni Ni Ge Ni Ni Ni Ge Ni Ni Ni Ge Ni Ni Ni Ge Ni Ni Ni Ge Ni Ni Ni Ge Ni Ni Ni Ge Ni Ni Ni Ge Ni Ni Ni Ge Ni Ni Ni Ge Ni Ni Ni Ge Ni Ni Ba Ag Ag Ag Ag Ba Ba Ag Ag Ag Ag Ba Ba Ag Ag Ag Ag Ba Ba Ag Ag Ag Ag Ba Ba Ag Ag Ag Ag Ba Ba Ag Ag Ag Ag Ba", "substrate_atoms": 112, "positions_from_the_learned_potential_A": [[-8.81, 12.33, 7.37], [-10.57, 10.57, 7.38], [-10.57, 12.33, 9.09], [-8.81, 10.57, 9.09], [-8.81, 12.33, 10.85], [-10.57, 10.57, 10.87], [-10.57, 12.33, 12.61], [-8.81, 10.57, 12.61], [-8.81, 12.33, 14.37], [-10.57, 10.57, 14.37], [-10.57, 12.33, 16.12], [-8.81, 10.57, 16.14], [-8.82, 12.35, 17.87], [-10.58, 10.58, 17.91], [-10.58, 12.35, 19.6], [-8.8, 10.57, 19.54], [-5.28, 8.81, 7.37], [-7.05, 7.05, 7.38], [-7.05, 8.81, 9.09], [-5.29, 7.05, 9.09], [-5.29, 8.81, 10.85], [-7.05, 7.05, 10.87], [-7.05, 8.81, 12.61], [-5.28, 7.05, 12.61], [-5.28, 8.81, 14.37], [-7.05, 7.05, 14.37], [-7.05, 8.81, 16.11], [-5.29, 7.05, 16.12], [-5.3, 8.83, 17.87], [-7.04, 7.04, 17.93], [-7.01, 8.8, 19.62], [-5.22, 7.05, 19.54], [-8.81, 8.81, 7.37], [-7.05, 10.57, 7.38], [-10.57, 8.81, 9.09], [-8.81, 7.05, 9.09], [-8.81, 8.81, 10.85], [-7.05, 10.57, 10.87], [-10.57, 8.81, 12.61], [-8.81, 7.05, 12.61], [-8.81, 8.81, 14.37], [-7.05, 10.57, 14.37], [-10.57, 8.81, 16.14], [-8.81, 7.05, 16.11], [-8.77, 8.77, 17.86], [-7.04, 10.57, 17.89], [-10.57, 8.81, 19.54], [-8.8, 7.01, 19.62], [-1.76, 5.28, 7.37], [-3.52, 3.52, 7.38], [-3.52, 5.29, 9.09], [-1.76, 3.52, 9.09], [-1.76, 5.28, 10.85], [-3.52, 3.52, 10.87], [-3.52, 5.28, 12.61], [-1.76, 3.52, 12.61], [-1.76, 5.28, 14.37], [-3.52, 3.52, 14.37], [-3.52, 5.28, 16.1], [-1.75, 3.52, 16.11], [-1.76, 5.28, 17.84], [-3.53, 3.53, 17.83], [-3.52, 5.26, 19.52], [-1.82, 3.53, 19.56], [-5.28, 5.28, 7.37], [-3.52, 7.05, 7.38], [-3.52, 8.81, 9.09], [-1.76, 7.05, 9.09], [-5.29, 5.28, 10.85], [-3.52, 7.05, 10.87], [-3.52, 8.81, 12.61], [-1.76, 7.05, 12.61], [-5.28, 5.28, 14.37], [-3.52, 7.05, 14.37], [-7.05, 5.29, 16.12], [-1.76, 7.05, 16.1], [-5.28, 5.29, 17.84], [-3.51, 7.03, 17.83], [-3.52, 8.75, 19.54], [-1.74, 7.05, 19.52], [-12.33, 12.33, 7.37], [0.0, 0.0, 7.38], [-0.0, 1.76, 9.09], [-12.33, 10.57, 9.09], [1.76, 1.76, 10.85], [3.52, 3.52, 10.87], [0.0, 1.76, 12.61], [-12.33, 10.57, 12.61], [1.76, 1.76, 14.37], [0.0, 0.0, 14.37], [-0.0, 1.76, 16.12], [-12.33, 10.57, 16.12], [1.75, 1.77, 17.86], [-0.0, 0.0, 17.89], [-0.0, 1.8, 19.58], [-12.35, 10.58, 19.6], [-1.76, 1.76, 7.37], [0.0, 3.52, 7.38], [-0.0, 5.29, 9.09], [1.76, 3.52, 9.09], [-1.76, 1.76, 10.85], [-0.0, 3.52, 10.87], [0.0, 5.28, 12.61], [1.76, 3.52, 12.61], [-1.76, 1.76, 14.37], [0.0, 3.52, 14.37], [0.01, 5.28, 16.11], [1.76, 3.52, 16.12], [-1.75, 1.75, 17.87], [-0.01, 3.54, 17.91], [-0.0, 5.34, 19.56], [1.73, 3.53, 19.58], [1.54, 1.97, 31.03], [-10.07, 10.06, 30.6], [-9.09, 12.61, 29.99], [-0.31, 0.31, 28.69], [0.7, 2.82, 27.71], [-10.94, 10.94, 27.59], [-0.48, 0.48, 25.0], [-8.67, 12.19, 25.4], [-11.16, 11.15, 24.21], [-12.11, 12.12, 21.74], [-0.44, 0.44, 21.67], [-8.67, 12.18, 22.11], [-6.68, 10.19, 31.03], [-4.2, 7.71, 30.6], [-6.74, 6.73, 29.99], [-8.53, 8.53, 28.69], [-7.52, 11.04, 27.71], [-5.07, 8.59, 27.59], [-8.7, 8.7, 24.96], [-6.29, 6.29, 25.37], [-5.21, 8.73, 24.26], [-6.32, 9.84, 21.96], [-8.85, 8.85, 21.51], [-6.44, 6.43, 22.04], [-4.33, 4.32, 31.03], [-1.85, 1.84, 30.6], [-0.87, 4.39, 29.99], [-2.66, 6.18, 28.69], [-5.17, 5.17, 27.71], [-2.72, 2.72, 27.59], [-2.81, 6.33, 24.95], [-0.43, 3.95, 25.38], [-2.9, 2.9, 24.2], [-3.82, 3.82, 21.7], [-3.15, 6.67, 21.61], [-0.42, 3.94, 22.05]], "relaxed_positions_A": [[-8.81, 12.33, 7.37], [-10.57, 10.57, 7.38], [-10.57, 12.33, 9.09], [-8.81, 10.57, 9.09], [-8.81, 12.33, 10.85], [-10.57, 10.57, 10.87], [-10.57, 12.33, 12.61], [-8.81, 10.57, 12.61], [-8.81, 12.33, 14.37], [-10.57, 10.57, 14.37], [-10.57, 12.33, 16.13], [-8.81, 10.56, 16.14], [-8.82, 12.34, 17.87], [-10.58, 10.58, 17.92], [-10.57, 12.36, 19.6], [-8.8, 10.59, 19.55], [-5.28, 8.81, 7.37], [-7.05, 7.05, 7.38], [-7.05, 8.81, 9.09], [-5.29, 7.05, 9.09], [-5.29, 8.81, 10.85], [-7.05, 7.05, 10.87], [-7.05, 8.81, 12.61], [-5.28, 7.05, 12.61], [-5.28, 8.81, 14.37], [-7.05, 7.05, 14.37], [-7.04, 8.8, 16.12], [-5.29, 7.05, 16.13], [-5.3, 8.82, 17.87], [-7.03, 7.03, 17.96], [-7.0, 8.8, 19.64], [-5.21, 7.03, 19.56], [-8.81, 8.81, 7.37], [-7.05, 10.57, 7.38], [-10.57, 8.81, 9.09], [-8.81, 7.05, 9.09], [-8.81, 8.81, 10.85], [-7.05, 10.57, 10.87], [-10.57, 8.81, 12.61], [-8.81, 7.05, 12.61], [-8.81, 8.81, 14.37], [-7.05, 10.57, 14.37], [-10.56, 8.81, 16.14], [-8.8, 7.04, 16.12], [-8.77, 8.77, 17.88], [-7.04, 10.56, 17.89], [-10.59, 8.8, 19.55], [-8.81, 7.0, 19.64], [-1.76, 5.28, 7.37], [-3.52, 3.52, 7.38], [-3.52, 5.29, 9.09], [-1.76, 3.52, 9.09], [-1.76, 5.28, 10.85], [-3.52, 3.52, 10.87], [-3.52, 5.28, 12.61], [-1.76, 3.52, 12.61], [-1.76, 5.28, 14.37], [-3.52, 3.52, 14.37], [-3.52, 5.28, 16.1], [-1.75, 3.51, 16.12], [-1.76, 5.28, 17.84], [-3.53, 3.53, 17.84], [-3.52, 5.26, 19.56], [-1.82, 3.52, 19.55], [-5.28, 5.28, 7.37], [-3.52, 7.05, 7.38], [-3.52, 8.81, 9.09], [-1.76, 7.05, 9.09], [-5.29, 5.28, 10.85], [-3.52, 7.05, 10.87], [-3.52, 8.81, 12.61], [-1.76, 7.05, 12.61], [-5.28, 5.28, 14.37], [-3.52, 7.05, 14.37], [-7.05, 5.29, 16.13], [-1.76, 7.05, 16.1], [-5.28, 5.28, 17.84], [-3.5, 7.03, 17.85], [-3.51, 8.73, 19.56], [-1.74, 7.04, 19.56], [-12.33, 12.33, 7.37], [0.0, 0.0, 7.38], [-0.0, 1.76, 9.09], [-12.33, 10.57, 9.09], [1.76, 1.76, 10.85], [3.52, 3.52, 10.87], [0.0, 1.76, 12.61], [-12.33, 10.57, 12.61], [1.76, 1.76, 14.37], [0.0, 0.0, 14.37], [0.0, 1.76, 16.11], [-12.33, 10.57, 16.13], [1.74, 1.78, 17.87], [-0.0, 0.0, 17.89], [-0.02, 1.77, 19.62], [-12.36, 10.57, 19.6], [-1.76, 1.76, 7.37], [0.0, 3.52, 7.38], [-0.0, 5.29, 9.09], [1.76, 3.52, 9.09], [-1.76, 1.76, 10.85], [-0.0, 3.52, 10.87], [0.0, 5.28, 12.61], [1.76, 3.52, 12.61], [-1.76, 1.76, 14.37], [0.0, 3.52, 14.37], [0.01, 5.28, 16.12], [1.76, 3.52, 16.12], [-1.74, 1.74, 17.86], [-0.0, 3.53, 17.93], [0.0, 5.34, 19.55], [1.75, 3.54, 19.62], [1.52, 2.0, 31.1], [-10.09, 10.09, 30.67], [-9.11, 12.64, 30.06], [-0.33, 0.34, 28.76], [0.68, 2.85, 27.79], [-10.97, 10.97, 27.67], [-0.5, 0.5, 25.12], [-8.67, 12.2, 25.47], [-11.18, 11.18, 24.26], [-12.13, 12.13, 21.69], [-0.47, 0.47, 21.76], [-8.69, 12.21, 22.17], [-6.7, 10.22, 31.1], [-4.22, 7.74, 30.67], [-6.76, 6.76, 30.06], [-8.55, 8.56, 28.76], [-7.54, 11.07, 27.79], [-5.09, 8.62, 27.67], [-8.71, 8.71, 25.02], [-6.3, 6.3, 25.45], [-5.23, 8.76, 24.34], [-6.33, 9.85, 21.99], [-8.86, 8.86, 21.5], [-6.47, 6.47, 22.08], [-4.35, 4.35, 31.1], [-1.87, 1.87, 30.67], [-0.89, 4.42, 30.06], [-2.68, 6.21, 28.76], [-5.19, 5.2, 27.79], [-2.74, 2.75, 27.67], [-2.81, 6.34, 24.98], [-0.43, 3.96, 25.43], [-2.9, 2.9, 24.26], [-3.89, 3.89, 21.78], [-3.17, 6.7, 21.63], [-0.45, 3.97, 22.04]], "largest_force_eV_per_A": 0.02}, "notes_on_the_results": {"warnings": ["The joined cell has rearranged, moving an atom of Ag in BaAg₂ by 1.7 Å, and another search could end elsewhere."]}, "run_times": ["structure search with the learned potential PET-MAD and D3 (148 atoms): 339 s on 16 vCPUs (AMD EPYC).", "r²SCAN+rVV10 relaxation of a slab in our DFT code, 4 runs (112 to 148 atoms): 279 to 976 s each on 16 vCPUs (Intel Xeon).", "r²SCAN+rVV10 single point of a slab in our DFT code, 4 runs (112 to 148 atoms): 401 to 829 s each on 16 vCPUs (AMD EPYC, Intel Xeon).", "r²SCAN+rVV10 relaxation of a slab in our DFT code (36 atoms): 105 s on 16 vCPUs (Intel Xeon).", "r²SCAN+rVV10 single point of a slab in our DFT code (36 atoms): 183 s on 16 vCPUs (Intel Xeon)."]}